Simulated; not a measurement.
{"series": "Capture at the levels of Al_Si–B_C in 4H-SiC", "what_changes": "the charge", "about": "These values are gathered from the members' own records, and the series may have further members that aren't given here. A pair of members is compared in the methods that have both. The methods disagree on it if two put it in opposite orders, each by more than any stated margin, and it's otherwise too close to tell if one is within that margin. Signs are counted likewise. A percentage is null where the mean size is within the margin. Agreement between methods doesn't show that they're right.", "quantities": [{"quantity": "the level above the valence band, in eV", "methods_and_checks": ["DFT, in supercells of 120 to 224 sites, with the screened hybrid HSE06, r²SCAN with 1/ε∞ of exact exchange (DD-r²SCAN), the middle-range hybrid HISS and plain r²SCAN. Each has its own band edges and its own curves, along the line between the two charges' minima. A small v is a vacancy. HSE06's levels passed their lab check, missing 55 measured ones, mostly in Si, Ge and GaN, by 0.13 eV on average (10% of the gap), while HISS's and r²SCAN's failed it. HSE06's differences within a host missed by 0.14 eV, nearly their own mean size, its only three in oxides were about 0.4 eV too shallow, and no gate oxide or silicon nitride was checked."], "members": [{"member": "(0/-1)", "note": "It lies on the hexagonal site of Si and the quasi-cubic site of C.", "HSE06": 0.94, "DD-r²SCAN": 0.97, "HISS": 1.15, "r²SCAN": 0.57}, {"member": "(-1/-2)", "note": "It lies on the hexagonal site of Si and the quasi-cubic site of C. Its own record has further notes.", "HSE06": 1.95, "DD-r²SCAN": 2.13, "HISS": 2.31, "r²SCAN": 1.61}], "agreement": {"margin": 0.03, "all methods": {"on_each_member's_sign": {"disagree": 0}, "on_each_pair's_order": {"disagree": 0}}, "DD-r²SCAN against HSE06": {"on_each_member's_sign": {"disagree": 0}, "on_each_pair's_order": {"disagree": 0}, "mean_difference": 0.105, "mean_absolute_difference_as_percent_of_the_mean_size": 7.3, "mean_absolute_difference_in_changes_between_members_as_percent_of_their_mean_size": 14.9}, "HISS against HSE06": {"on_each_member's_sign": {"disagree": 0}, "on_each_pair's_order": {"disagree": 0}, "mean_difference": 0.285, "mean_absolute_difference_as_percent_of_the_mean_size": 19.7, "mean_absolute_difference_in_changes_between_members_as_percent_of_their_mean_size": 14.9}, "r²SCAN against HSE06": {"on_each_member's_sign": {"disagree": 0}, "on_each_pair's_order": {"disagree": 0}, "mean_difference": -0.355, "mean_absolute_difference_as_percent_of_the_mean_size": 24.6, "mean_absolute_difference_in_changes_between_members_as_percent_of_their_mean_size": 3.0}}}, {"quantity": "the mean of the two charges' relaxation energies, in eV", "methods_and_checks": ["DFT, in supercells of 120 to 224 sites, with the screened hybrid HSE06, r²SCAN with 1/ε∞ of exact exchange (DD-r²SCAN), the middle-range hybrid HISS and plain r²SCAN. Each has its own band edges and its own curves, along the line between the two charges' minima. A small v is a vacancy. These missed their lab check: 20 in HSE06, mostly in GaN, were too large by 0.17 eV on average (53% of their mean), as an offset and not a factor, though changes within a host were good to 28%."], "members": [{"member": "(0/-1)", "note": "It lies on the hexagonal site of Si and the quasi-cubic site of C.", "HSE06": 0.49, "DD-r²SCAN": 0.47, "HISS": 0.61, "r²SCAN": 0.36}, {"member": "(-1/-2)", "note": "It lies on the hexagonal site of Si and the quasi-cubic site of C. Its own record has further notes.", "DD-r²SCAN": 0.46, "HISS": 0.5, "r²SCAN": 0.42}]}, {"quantity": "the classical barrier to capturing an electron, in eV, where the level is in the gap and the curves give one under 2.5", "methods_and_checks": ["DFT, in supercells of 120 to 224 sites, with the screened hybrid HSE06, r²SCAN with 1/ε∞ of exact exchange (DD-r²SCAN), the middle-range hybrid HISS and plain r²SCAN. Each has its own band edges and its own curves, along the line between the two charges' minima. A small v is a vacancy. These missed their lab check: half of 16 in HSE06 were 0.12 to 2.3 eV where the measured activation energy is under 0.09, so a high one doesn't show that the real capture is slow."], "members": [{"member": "(0/-1)", "note": "It lies on the hexagonal site of Si and the quasi-cubic site of C."}, {"member": "(-1/-2)", "note": "It lies on the hexagonal site of Si and the quasi-cubic site of C. Its own record has further notes."}]}, {"quantity": "the classical barrier to capturing a hole, in eV, where the level is in the gap and the curves give one under 2.5", "methods_and_checks": ["DFT, in supercells of 120 to 224 sites, with the screened hybrid HSE06, r²SCAN with 1/ε∞ of exact exchange (DD-r²SCAN), the middle-range hybrid HISS and plain r²SCAN. Each has its own band edges and its own curves, along the line between the two charges' minima. A small v is a vacancy. These missed their lab check: half of 16 in HSE06 were 0.12 to 2.3 eV where the measured activation energy is under 0.09, so a high one doesn't show that the real capture is slow."], "members": [{"member": "(0/-1)", "note": "It lies on the hexagonal site of Si and the quasi-cubic site of C.", "r²SCAN": 0.08}, {"member": "(-1/-2)", "note": "It lies on the hexagonal site of Si and the quasi-cubic site of C. Its own record has further notes. HSE06's, DD-r²SCAN's, HISS's and r²SCAN's rest on an extended curve."}]}]}